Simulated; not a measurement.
{"stack_from_the_bottom_up": "Ru(0001) | about 10 Å of melt-quenched W2N | Ru(0001)", "subject": "The electrical resistance and the adhesion of a thin melt-quenched film between two conductors, as at the floor of a via in a chip's wiring.", "series": ["Conductors on both sides of about 10 Å of melt-quenched W2N (what changes is the conductor)", "Liners between two crystals of Ru(0001) (what changes is the liner, which is one sheet, a film of about 1 nm, or a few such films)"], "method": {"structure": "Plane-wave PAW r²SCAN in our DFT code, at 0 K, with a smooth cutoff centred on 510 eV and no spin–orbit coupling. The slab has 180 atoms and 76 Å², with vacuum beyond it and a dipole correction. Its crystals share one plane lattice, at which each bulk was relaxed along the normal. Each lead's outer planes keep that bulk's spacing, and the upper ones move as one block. The rest was relaxed with 12 k-points in the plane and 0.2 eV of Gaussian smearing, without spin.", "search": "The film's atoms were placed at random and heated to 5000 K between frozen leads, at a chosen density, on the learned potential PET-MAD-XS. It was cooled at once or within up to 7 ps (with every mass set to 40 u), and then briefly warmed to 700 K with the leads and its thickness free. Of 45 such quenches, PET-MAD picked the lowest that kept both leads whole and were nowhere much ordered, or else the least ordered. r²SCAN relaxed 3, which can order one further, and its lowest is given. So they're small samples of a very fast quench, chosen against order, and neither the film's lowest form nor a deposited film.", "resistance": "Landauer transmission at zero bias between two semi-infinite perfect crystals, from plane-wave PAW DFT in our DFT code, in r²SCAN, PBEsol and LAK (the meta-GGA of Lebeda, Aschebrock and Kümmel), all on one structure. The junction's potential comes from a slab of 312 atoms, with about 15 Å or more of each crystal, k-points that span 38 Å or more, a Gaussian smearing of 0.1 eV and no search for lower electronic states. Each crystal's potential comes from a bulk run of its own. The plane waves fade out smoothly around 510 eV in r²SCAN, 480 eV in PBEsol and 570 eV in LAK. The conductance per area, G, is averaged over the electrons' energies at 300 K, with the atoms at rest, and is summed over 74 inequivalent k-points in r²SCAN, on a fixed mesh of 12×12. With G₁ and G₂ the perfect crystals' ballistic conductances, the specific resistance is 1/G − (1/G₁ + 1/G₂)/2, a formula that takes the arriving electrons' directions to be randomised. 1 fΩ m² is 10⁻¹⁵ Ω m².", "adhesion": "The stack is parted at the weakest rigid cut that was found, which may run through the film, along one of its faces or just inside a lead. The rigid work of separation leaves each half's atoms as they were. The potentials ranked 65 partings, and r²SCAN their best 3. The relaxed work is the same cut's, and is lowered by any energy that the quenched film frees by rearranging, so that cut or another may relax to much less. The whole film is also parted rigidly from each lead, which strips off any of its light atoms that have bonded to that lead, and can leave one with no neighbour. Each half keeps the stack's plane lattice, and for the relaxed work was shaken and relaxed by r²SCAN, with no search for reconstructions. The energies are single points with 24 k-points and 0.15 eV of smearing, extrapolated to none, each with a search for lower electronic states, which tries other magnetic orders in r²SCAN only. PBEsol and RPBE use r²SCAN's structures, scaled evenly to their own mean volume of the two leads."}, "checks_and_errors": {"resistance": "This method missed its lab check. On sharp joins of 27 pairs of elemental metals, the main method differed from the resistances measured in cold, mostly sputtered multilayers by a factor of 1.8 on average, with 16 too high, and several off by over threefold. A magnet counted by a quarter of the sum of its two spins' resistances. Without the 4 pairs that mix most in those samples the mean factor was 1.6. Where two pairs' measurements differ by over 75%, it ordered them rightly 83% of the time. Through a layer of h-BN it was many orders of magnitude under the one measurement, whose transferred sheet may not have been in clean contact. We found no usable measurement for a conducting liner, a residue or a compound's join. As a second code, SIESTA with TBtrans repeated 88 of our smaller junctions in PBEsol, on the same structures and by the same formula. Of those, 53 had a liner or residue, and 81 were drawn at random. It gave no result on 2 more. It hadn't finished 2 more. Our DFT code's whole resistance differed from SIESTA's by a median 1.9%, and by at most 17%.", "adhesion": "Works of adhesion missed our lab check, on 12 similar pairs, nearly all with Cu. Clean cells at 0 K differed from the measurements, most of which were made hot, by 99% of their size on average (10 too high).", "our_tests_of_these_stacks": "In 12 stacks without a quenched film, longer leads with refined k-points moved the resistance by under 4%, but by 9% through graphene, and in eight denser k-points moved the work by under 1%. The other samples show how much the arrangement matters. No wider repeat or slower quench was tried.", "limits": "Each sample is one small periodic patch, whose atoms are at rest. Semilocal functionals can make an oxide or a nitride conduct too well."}, "layers_in_r²SCAN": {"lower Ru": {"crystal": "hcp", "surface_cells": 12, "principal_strains_in_the_plane_percent": [0.0, 0.0], "strain_along_the_normal_percent": 0.0}, "W2N": {"atoms": {"W": 40, "N": 20}, "atoms_per_nm2": 78.9, "range_of_their_heights_A": 8.64}, "upper Ru": {"crystal": "hcp", "surface_cells": 12, "principal_strains_in_the_plane_percent": [0.0, 0.0], "strain_along_the_normal_percent": 0.0, "least_angle_between_its_closest_rows_and_those_of_the_crystal_below_deg": 0}}, "resistance": {"by_method": {"r²SCAN": {"specific_resistance_fOhm_m2": 2.92, "conductance_per_fOhm_m2": 0.2846, "perfect_crystal's_ballistic_conductance_per_fOhm_m2": 1.69, "percent_of_channels_reflected": 83.2, "change_in_the_resistance_on_every_other_k_point_percent": 0.2}, "PBEsol": {"specific_resistance_fOhm_m2": 2.76, "conductance_per_fOhm_m2": 0.2981, "perfect_crystal's_ballistic_conductance_per_fOhm_m2": 1.68, "percent_of_channels_reflected": 82.3, "change_in_the_resistance_on_every_other_k_point_percent": 0.2}, "LAK": {"specific_resistance_fOhm_m2": 3.11, "conductance_per_fOhm_m2": 0.27, "perfect_crystal's_ballistic_conductance_per_fOhm_m2": 1.7, "percent_of_channels_reflected": 84.1, "change_in_the_resistance_on_every_other_k_point_percent": 0.1}}, "range_across_methods_as_percent_of_their_mean": 12.1, "what_it_adds_to_a_via_of_10_by_10_nm_in_r²SCAN_ohm": 29.2}, "adhesion": {"the weakest cut": {"rigid_work_of_separation_J_m2": {"r²SCAN": 5.01, "PBEsol": 5.23, "RPBE": 4.23}, "relaxed_work_of_separation_J_m2": {"r²SCAN": 4.44, "PBEsol": 4.71, "RPBE": 3.7}, "where": "The cut parts the whole film cleanly from the lower lead.", "work_functions_of_the_relaxed_faces_in_r²SCAN_eV": {"lower half": 4.96, "upper half": 4.45}}, "lower Ru | W2N": {"rigid_work_of_parting_the_whole_film_from_that_lead_J_m2": {"r²SCAN": 5.01, "PBEsol": 5.23, "RPBE": 4.23}}, "W2N | upper Ru": {"rigid_work_of_parting_the_whole_film_from_that_lead_J_m2": {"r²SCAN": 5.55, "PBEsol": 5.8, "RPBE": 4.77}}}, "other_samples": [{"r²SCAN_energy_over_the_given_form_J_m2": 0.413, "r²SCAN_specific_resistance_fOhm_m2": 2.52, "r²SCAN_rigid_work_of_separation_J_m2": 5.3, "r²SCAN_relaxed_work_of_separation_J_m2": 2.81, "notes": ["The film is disordered, apart from any layering.", "The cut leaves 30 W + 13 N of the film below it and 10 W + 7 N above.", "As the halves relaxed, 10 of the film's 60 atoms moved by over 0.5 Å, and the furthest went 1.2 Å."]}, {"r²SCAN_energy_over_the_given_form_J_m2": 0.474, "r²SCAN_specific_resistance_fOhm_m2": 2.92, "r²SCAN_rigid_work_of_separation_J_m2": 5.23, "r²SCAN_relaxed_work_of_separation_J_m2": 3.28, "notes": ["The film is disordered, apart from any layering.", "The cut leaves 32 W + 14 N of the film below it and 8 W + 6 N above.", "As the halves relaxed, 17 of the film's 60 atoms moved by over 0.5 Å, and the furthest went 1.6 Å."]}], "with_copper_for_comparison": {"Cu(111) | about 10 Å of melt-quenched W2N | Cu(111)": {"specific_resistance_fOhm_m2": {"r²SCAN": 2.57, "PBEsol": 2.42, "LAK": 2.72}, "rigid_work_of_separation_J_m2": {"r²SCAN": 3.1, "PBEsol": 3.23, "RPBE": 2.22}, "notes": ["The cut leaves the film whole, and tears 14 Cu from the lower lead (whose planes have 14)."]}}, "bonds_and_charges_in_r²SCAN": {"W2N": {"its_atoms": {"W": {"atoms": 40, "mean_bader_charge_e": 0.84}, "N": {"atoms": 20, "mean_bader_charge_e": -1.51}}, "their_neighbours": {"N-N": {"shortest_A": 2.29}, "N-Ru": {"shortest_A": 2.08, "within_2.59_A": {"for_each_atom": 0.2, "mean_A": 2.22}}, "N-W": {"shortest_A": 1.97, "within_2.59_A": {"for_each_atom": 4.7, "mean_A": 2.1}}, "W-N": {"shortest_A": 1.97, "within_2.59_A": {"for_each_atom": 2.4, "mean_A": 2.1}}, "W-Ru": {"shortest_A": 2.37, "within_3.48_A": {"for_each_atom": 1.5, "mean_A": 2.83}}, "W-W": {"shortest_A": 2.6, "within_3.48_A": {"for_each_atom": 9.1, "mean_A": 2.96}}}, "the_leads'_atoms_that_it_touches_beyond_that_range": {"Ru": {"atoms": 24, "mean_bader_charge_e": -0.14}}}, "the leads' deeper relaxed planes": {"lower Ru": {"Ru": {"atoms": 24, "mean_bader_charge_e": 0.01}}, "upper Ru": {"Ru": {"atoms": 24, "mean_bader_charge_e": 0.0}}}, "net_bader_charge_e_per_nm2": {"lower Ru": -1.6, "W2N": 4.3, "upper Ru": -2.7}}, "notes": ["The film is disordered, apart from any layering: in its most ordered slice of 16 heavy atoms, the strongest Bragg peak off the normal has 0.74 of a lattice's amplitude, against 0.71 for random places.", "Of its 20 N atoms, the lower lead bonds to 2 and the upper to 2.", "As the halves relaxed, none of the film's 60 atoms moved by over 0.5 Å, and the furthest went 0.3 Å.", "r²SCAN found moments of up to 0.5 μB in the upper half and 0.6 μB in the rigid upper half, counting the slab's far faces. The other methods' single points lost them, so those moments may be an artefact of r²SCAN."], "structure": {"about": "The relaxed slab. Its first 24 atoms and its next 24 are perfect crystal, which the lower and the upper lead continue.", "cell_A": [[9.3681, 0.0, 0.0], [-4.684, 8.113, 0.0], [0.0, 0.0, 43.0]], "atoms_A": [["Ru", 0.0, 0.0, 8.631], ["Ru", 0.0, 2.704, 8.631], ["Ru", 0.0, 5.409, 8.631], ["Ru", 4.684, 0.0, 8.631], ["Ru", 4.684, 2.704, 8.631], ["Ru", 4.684, 5.409, 8.631], ["Ru", -2.342, 6.761, 8.631], ["Ru", 2.342, 1.352, 8.631], ["Ru", 2.342, 4.057, 8.631], ["Ru", 2.342, 6.761, 8.631], ["Ru", 7.026, 1.352, 8.631], ["Ru", -2.342, 4.057, 8.631], ["Ru", -3.903, 6.761, 6.5], ["Ru", 0.781, 1.352, 6.5], ["Ru", 0.781, 4.057, 6.5], ["Ru", 0.781, 6.761, 6.5], ["Ru", 5.465, 1.352, 6.5], ["Ru", 5.465, 4.057, 6.5], ["Ru", -1.561, 5.409, 6.5], ["Ru", 3.123, 0.0, 6.5], ["Ru", 3.123, 2.704, 6.5], ["Ru", 3.123, 5.409, 6.5], ["Ru", 7.807, 0.0, 6.5], ["Ru", -1.561, 2.704, 6.5], ["Ru", -0.001, 0.109, 34.015], ["Ru", -0.001, 2.813, 34.015], ["Ru", -0.001, 5.518, 34.015], ["Ru", 4.683, 0.109, 34.015], ["Ru", 4.683, 2.813, 34.015], ["Ru", 4.683, 5.518, 34.015], ["Ru", -2.343, 6.87, 34.015], ["Ru", 2.341, 1.461, 34.015], ["Ru", 2.341, 4.166, 34.015], ["Ru", 2.341, 6.87, 34.015], ["Ru", 7.025, 1.461, 34.015], ["Ru", -2.343, 4.166, 34.015], ["Ru", -0.782, 1.461, 36.146], ["Ru", -0.782, 4.166, 36.146], ["Ru", -0.782, 6.87, 36.146], ["Ru", 3.902, 1.461, 36.146], ["Ru", 3.902, 4.166, 36.146], ["Ru", 3.902, 6.87, 36.146], ["Ru", 1.56, 0.109, 36.146], ["Ru", 1.56, 2.813, 36.146], ["Ru", 1.56, 5.518, 36.146], ["Ru", 6.244, 0.109, 36.146], ["Ru", 6.244, 2.813, 36.146], ["Ru", -3.124, 5.518, 36.146], ["Ru", -3.921, 6.776, 15.08], ["Ru", 0.799, 1.385, 15.03], ["Ru", 0.766, 4.054, 14.917], ["Ru", 0.772, 6.75, 15.036], ["Ru", 5.48, 1.273, 14.988], ["Ru", 5.519, 4.003, 15.074], ["Ru", -1.56, 5.406, 14.955], ["Ru", 3.156, 0.035, 15.026], ["Ru", 3.12, 2.646, 14.953], ["Ru", 3.08, 5.389, 15.047], ["Ru", 7.803, 0.0, 15.268], ["Ru", -1.443, 2.761, 14.897], ["Ru", -0.014, 0.017, 12.924], ["Ru", 0.045, 2.682, 12.831], ["Ru", -0.005, 5.436, 12.839], ["Ru", 0.014, 8.095, 12.894], ["Ru", 4.703, 2.716, 12.873], ["Ru", 4.678, 5.419, 12.94], ["Ru", -2.366, 6.78, 12.887], ["Ru", 2.327, 1.327, 12.907], ["Ru", 2.371, 4.093, 12.857], ["Ru", 2.348, 6.77, 12.937], ["Ru", 7.045, 1.344, 12.884], ["Ru", 7.014, 4.057, 12.875], ["Ru", 5.453, 6.761, 10.771], ["Ru", 0.783, 1.331, 10.738], ["Ru", 0.783, 4.062, 10.758], ["Ru", 0.791, 6.765, 10.75], ["Ru", 5.463, 1.35, 10.764], ["Ru", 5.455, 4.064, 10.746], ["Ru", -1.574, 5.417, 10.75], ["Ru", 3.127, -0.004, 10.756], ["Ru", 3.121, 2.697, 10.764], ["Ru", 3.131, 5.42, 10.75], ["Ru", 3.127, 8.103, 10.778], ["Ru", -1.562, 2.705, 10.755], ["Ru", -0.693, 1.477, 27.481], ["Ru", -0.831, 4.089, 27.612], ["Ru", -0.69, 6.857, 27.658], ["Ru", 3.901, 1.396, 27.501], ["Ru", 4.011, 4.147, 27.753], ["Ru", 3.794, 6.78, 27.673], ["Ru", 1.616, 0.122, 27.659], ["Ru", 1.592, 2.901, 27.66], ["Ru", 1.524, 5.558, 27.71], ["Ru", 6.223, 0.176, 27.59], ["Ru", 6.244, 2.786, 27.429], ["Ru", -3.119, 5.591, 27.575], ["Ru", -0.004, 0.095, 29.744], ["Ru", -0.011, 2.8, 29.733], ["Ru", -0.025, 5.477, 29.802], ["Ru", 4.701, 0.124, 29.744], ["Ru", 4.688, 2.76, 29.778], ["Ru", 4.705, 5.531, 29.762], ["Ru", -2.315, 6.885, 29.751], ["Ru", 2.335, 1.476, 29.772], ["Ru", 2.35, 4.174, 29.827], ["Ru", 2.323, 6.897, 29.795], ["Ru", 7.058, 1.465, 29.747], ["Ru", -2.364, 4.161, 29.746], ["Ru", -0.777, 1.458, 31.884], ["Ru", -0.789, 4.154, 31.894], ["Ru", -0.774, 6.875, 31.892], ["Ru", 3.896, 1.457, 31.887], ["Ru", 3.919, 4.166, 31.899], ["Ru", 3.903, 6.871, 31.899], ["Ru", 1.559, 0.109, 31.878], ["Ru", 1.554, 2.809, 31.9], ["Ru", 1.556, 5.522, 31.895], ["Ru", 6.25, 0.126, 31.896], ["Ru", 6.254, 2.807, 31.859], ["Ru", -3.112, 5.524, 31.888], ["W", 4.413, 1.009, 21.142], ["N", 2.667, 5.267, 20.065], ["W", 2.122, 7.147, 20.68], ["W", -1.051, 2.978, 22.138], ["N", -0.714, 4.811, 19.262], ["N", 4.888, 1.195, 23.152], ["W", 3.434, 3.478, 19.527], ["W", 2.734, 4.616, 25.656], ["N", -3.101, 5.989, 25.433], ["N", 0.779, 1.616, 17.652], ["W", 6.649, 4.524, 18.895], ["W", 5.732, 3.792, 21.439], ["W", -0.098, 5.122, 25.484], ["W", -0.451, 4.856, 17.166], ["W", 1.737, 2.283, 21.396], ["N", 5.874, 5.835, 21.733], ["N", -1.908, 7.219, 23.328], ["W", -2.456, 7.542, 21.387], ["W", 4.527, 5.401, 17.231], ["W", -0.254, 0.505, 20.803], ["N", 5.543, 0.237, 19.613], ["W", 1.833, 3.195, 17.122], ["W", -2.205, 5.174, 23.409], ["N", -2.546, 6.738, 19.394], ["N", 5.399, 3.006, 19.509], ["W", 4.199, 2.123, 17.191], ["N", 3.799, 2.91, 21.51], ["W", -0.116, 2.861, 19.12], ["N", 1.771, 6.003, 22.342], ["W", 4.1, 6.127, 22.869], ["W", 0.15, 7.186, 23.022], ["W", -0.464, 6.869, 19.235], ["W", 4.675, 6.091, 20.066], ["N", 3.003, 6.982, 17.013], ["W", 1.346, 4.399, 23.415], ["W", 6.903, 1.76, 19.867], ["W", -2.395, 6.848, 17.156], ["W", 8.861, 0.15, 18.031], ["W", 4.775, 7.327, 25.522], ["W", 3.698, 3.053, 23.639], ["W", 1.3, 8.102, 17.442], ["W", 5.154, 1.353, 25.189], ["W", 2.022, 5.588, 18.185], ["N", 0.015, 1.366, 25.422], ["N", 3.354, 7.648, 23.973], ["N", 5.222, 4.432, 23.417], ["W", 5.376, 4.197, 25.45], ["W", 7.083, 2.379, 17.085], ["W", 2.154, 0.876, 19.034], ["N", -0.668, 3.846, 23.967], ["W", 1.81, 7.158, 25.315], ["W", 7.706, 2.502, 25.214], ["W", -1.657, 7.396, 25.362], ["W", 2.047, 1.802, 25.46], ["N", 1.762, 2.265, 23.453], ["W", 0.705, 4.829, 20.83], ["W", 6.919, 0.888, 22.833], ["W", 0.381, 0.723, 23.368], ["N", 5.629, 3.717, 17.176], ["N", 3.702, 0.199, 17.723]]}, "run_times": ["r²SCAN relaxation of a bulk crystal, in our DFT code (2 atoms): 8 s on 8 vCPUs (AMD EPYC).", "r²SCAN relaxation of the bulk crystals on their common plane lattice, in our DFT code (2 atoms): 11 s on 8 vCPUs (AMD EPYC).", "melting and quenching of the film with the learned potentials PET-MAD-XS and PET-MAD (180 atoms): 1,350 s on 16 vCPUs (AMD EPYC).", "r²SCAN relaxation of the stack, in our DFT code, 3 runs (180 atoms): 57 to 107 s each on one H200.", "r²SCAN single point, in our DFT code, 25 runs (60 to 180 atoms): 39 to 217 s each on one H200.", "search for the weakest rigid cut with the learned potentials PET-MAD-XS and PET-MAD, 3 runs (180 atoms): 113 to 153 s each on 16 vCPUs (AMD EPYC, Intel Xeon).", "r²SCAN single point, in our DFT code, 6 runs (48 to 60 atoms): 1,890 to 3,784 s each on 16 vCPUs (AMD EPYC).", "r²SCAN single point, in our DFT code, in which at least one calculation stopped for want of memory, 5 runs: 545 to 847 s each on 16 vCPUs (AMD EPYC).", "r²SCAN relaxation of one of the parted halves, in our DFT code, 8 runs (60 to 120 atoms): 12 to 43 s each on one H200.", "PBEsol relaxation of a bulk crystal, in our DFT code (2 atoms): 10 s on 8 vCPUs (AMD EPYC).", "PBEsol single point, in our DFT code, 7 runs (60 to 180 atoms): 19 to 59 s each on one H200.", "RPBE relaxation of a bulk crystal, in our DFT code (2 atoms): 10 s on 8 vCPUs (AMD EPYC).", "RPBE single point, in our DFT code, 7 runs (60 to 180 atoms): 21 to 73 s each on one H200.", "r²SCAN transmission in our DFT code, 3 runs (312 atoms): 188 to 212 s each on one H200.", "PBEsol transmission in our DFT code (312 atoms): 179 s on one H200.", "LAK transmission in our DFT code (312 atoms): 218 s on one H200."]}